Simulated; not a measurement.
{"material": "amorphous Hf₅₇Zr₃₇Sc₆ oxide", "family": "amorphous high-κ oxides", "design": {"base": "Hf", "second": "Zr", "second_percent": 37, "third": "Sc", "third_percent": 6, "fourth": null, "fourth_percent": 0, "nitrogen": 0}, "nominal_atomic_percent": {"Hf": 19.19, "O": 66.33, "Sc": 2.02, "Zr": 12.46}, "method": "One cell of this glass, which learned potentials quenched from the melt and DFT then relaxed. One cell's values scatter about the glass's. Springs kept the hot anions from pairing. So fast a quench leaves more disorder than a real glass has, and the composition may really crystallise or unmix. VASP then calculated the cells in r²SCAN+rVV10 at one k-point, without spin. A cell counts as relaxed if no force is over 0.15 eV/Å. A learned potential proposes how the ions follow a strain or a field, and directions in which it slides are pinned. That can leave one cell's modulus a fifth too high. The moduli are Voigt's averages, an upper bound. Neighbours are counted within 1.32 times the cation's usual distance to its three nearest anions, and their means are over the cations. The mean bond length averages each kind of bond's median. The formation energy is from the elements' crystals and molecules, whose runs had their own cutoff and k-meshes, with no correction. The electrons' responses are plain r²SCAN's. The spectrum is of independent electrons on a finer mesh, with the empty bands raised by HSE06's shift. Tauc's line is fitted where α is 30,000 to 200,000 per cm, and no gap is given where it ends well below the cells' lowest transitions. The index is at 633 nm, from ε∞ in a finite field, with that spectrum's dispersion.", "check_against_measurements": {"summary": "Against measurements on dense films and bulk glasses of oxides and oxynitrides, this method's mean error, and its root-mean-square error in a change, were: density 1% low and 5% (45 cases); Young's modulus 18% low and 21% (29 cases); index 1% high and 3% (34 cases); dielectric constant κ 3% low and 37% (76 cases); Tauc gap 13% low and 23% (31 cases, and 1 with no value). Over amorphous materials of all sorts, they were 1% high and 2% for 50 bond lengths, and 1% high and 13% for 53 coordination numbers. No formation energy or thermal conductivity was compared.", "properties": {"density": {"bar": "met", "least_change_taken_as_resolved": "12%"}, "Young's modulus": {"bar": "missed, with an error in a change of 21% (23% among films), against a bar of 11% and 64% for predicting no change", "least_change_taken_as_resolved": "26%"}, "refractive index": {"bar": "missed, with an error in a change of 4.1% among films, against a bar of 3.5% and 19% for predicting no change", "least_change_taken_as_resolved": "7%"}, "dielectric constant κ": {"bar": "missed, with an error in a change of 37% (45% among films), against a bar of 15% and 90% for predicting no change", "least_change_taken_as_resolved": "57%"}, "Tauc gap": {"bar": "missed, with an error in a change of 23%, against a bar of 9% and 39% for predicting no change", "least_change_taken_as_resolved": "26%"}, "mean bond length": {"bar": "missed, with an error in a change of 2.7% among films, against a bar of 2% and 22% for predicting no change", "least_change_taken_as_resolved": "4%"}, "mean coordination number": {"bar": "missed, with an error in a change of 13% (15% among films), against a bar of 10% and 69% for predicting no change", "least_change_taken_as_resolved": "17%"}}}, "known_limit": "In the comparison with measurements, five of nine films with much La or Zr had a calculated κ of 1.6 to 1.8 times the measured one, though two of LaLuO₃ had a third too little. So a rise in κ that comes from adding either may not be real.", "atoms_in_the_cell": {"Hf": 19, "O": 67, "Sc": 2, "Zr": 13}, "density_g_per_cm3": 7.275, "youngs_modulus_gpa": 131.424, "mean_coordination": 6.353, "mean_bond_length_angstrom": 2.104, "formation_energy_ev_per_atom": -3.685, "bulk_modulus_gpa": 122.93, "shear_modulus_gpa": 49.713, "failures": [], "structure_from_the_learned_potential": {"cubic_cell_side_angstrom": 10.972, "positions_angstrom": {"Hf": [[10.272, 3.389, 1.874], [1.553, 0.865, 3.54], [3.259, 5.951, 2.898], [3.709, 10.175, 8.963], [5.864, 1.062, 5.622], [4.9, 4.404, 0.259], [5.522, 7.596, 9.096], [1.685, 1.283, 7.227], [0.018, 6.931, 2.096], [4.784, 2.481, 8.448], [5.475, 9.004, 3.372], [1.748, 5.019, 0.02], [10.871, 6.625, 7.526], [3.726, 3.429, 5.091], [6.408, 4.413, 3.319], [2.564, 9.18, 1.642], [0.447, 4.16, 5.079], [10.884, 9.776, 7.606], [9.794, 0.793, 4.997]], "O": [[1.976, 10.296, 7.774], [2.255, 4.574, 4.079], [1.316, 5.513, 6.524], [2.125, 9.843, 3.581], [7.58, 4.504, 5.009], [7.492, 4.615, 7.8], [6.83, 8.339, 4.708], [2.058, 6.831, 1.14], [8.683, 9.77, 8.343], [0.482, 8.875, 1.501], [3.913, 8.368, 8.293], [1.906, 3.014, 6.086], [10.346, 5.146, 3.585], [6.638, 7.528, 7.516], [1.568, 0.344, 1.605], [3.166, 4.534, 1.401], [6.626, 10.488, 6.693], [7.931, 1.479, 5.247], [4.479, 10.246, 1.849], [4.02, 1.529, 6.378], [9.068, 3.537, 10.412], [5.775, 3.141, 1.786], [9.633, 6.169, 9.073], [0.262, 0.426, 10.312], [0.686, 8.281, 6.359], [6.782, 0.804, 1.757], [10.453, 10.85, 3.322], [3.89, 7.925, 2.871], [9.643, 9.973, 5.856], [0.897, 2.974, 0.218], [5.325, 0.53, 8.75], [9.208, 7.366, 6.409], [2.798, 10.081, 10.711], [0.295, 2.543, 3.409], [2.989, 1.372, 8.91], [3.214, 1.916, 3.639], [8.329, 3.454, 2.36], [1.346, 5.763, 9.135], [7.578, 0.832, 10.32], [0.058, 5.128, 1.095], [7.651, 6.076, 3.094], [1.452, 7.213, 3.626], [8.762, 2.055, 8.205], [9.59, 1.652, 0.987], [10.796, 0.792, 7.778], [6.462, 2.255, 7.235], [5.564, 2.634, 4.294], [3.263, 3.9, 9.793], [6.682, 8.614, 1.838], [10.911, 8.289, 8.889], [4.089, 4.024, 7.129], [5.333, 5.786, 1.921], [5.619, 9.362, 10.103], [10.177, 2.639, 5.759], [7.409, 7.195, 10.14], [3.89, 1.762, 0.756], [4.687, 5.074, 4.254], [9.903, 7.775, 3.704], [4.925, 6.004, 10.064], [5.321, 10.845, 4.124], [9.26, 7.058, 0.951], [0.943, 0.411, 5.438], [5.945, 3.065, 9.995], [9.879, 5.028, 6.247], [0.89, 2.934, 8.47], [7.087, 4.83, 0.398], [8.812, 9.679, 0.353]], "Sc": [[10.434, 10.695, 1.143], [9.277, 8.089, 10.08]], "Zr": [[0.499, 8.849, 4.449], [8.305, 3.318, 6.504], [7.431, 0.526, 8.354], [7.246, 6.72, 1.255], [4.865, 1.287, 2.447], [6.868, 10.203, 0.489], [8.903, 6.171, 4.724], [10.332, 2.059, 9.569], [8.051, 5.125, 9.528], [7.7, 8.759, 6.467], [2.188, 1.354, 10.885], [2.234, 4.385, 7.936], [7.529, 2.534, 0.655]]}}, "structure_relaxed_by_dft": {"cubic_cell_side_angstrom": 10.942, "positions_angstrom": {"Hf": [[10.233, 3.386, 1.853], [1.542, 0.851, 3.511], [3.25, 5.94, 2.896], [3.707, 10.13, 8.919], [5.823, 1.047, 5.635], [4.887, 4.386, 0.267], [5.499, 7.557, 9.044], [1.713, 1.291, 7.185], [10.932, 6.898, 2.078], [4.76, 2.486, 8.446], [5.454, 8.976, 3.377], [1.761, 5.008, 0.004], [10.856, 6.629, 7.494], [3.706, 3.421, 5.057], [6.4, 4.402, 3.317], [2.514, 9.095, 1.601], [0.43, 4.154, 5.049], [10.877, 9.764, 7.585], [9.757, 0.807, 4.969]], "O": [[1.984, 10.27, 7.733], [2.234, 4.551, 4.047], [1.317, 5.521, 6.471], [2.143, 9.805, 3.544], [7.546, 4.504, 5.018], [7.482, 4.588, 7.818], [6.836, 8.284, 4.686], [2.06, 6.84, 1.1], [8.654, 9.727, 8.348], [0.466, 8.838, 1.482], [3.911, 8.339, 8.202], [1.895, 3.026, 6.058], [10.3, 5.131, 3.552], [6.635, 7.483, 7.473], [1.556, 0.303, 1.587], [3.149, 4.526, 1.401], [6.595, 10.451, 6.698], [7.891, 1.459, 5.251], [4.644, 10.216, 1.771], [3.971, 1.512, 6.383], [9.092, 3.541, 10.429], [5.744, 3.135, 1.798], [9.621, 6.179, 9.036], [0.253, 0.399, 10.267], [0.701, 8.271, 6.333], [6.816, 0.836, 1.829], [10.447, 10.79, 3.312], [3.88, 7.917, 2.827], [9.615, 9.963, 5.846], [0.916, 2.95, 0.214], [5.293, 0.533, 8.725], [9.203, 7.366, 6.393], [2.817, 10.013, 10.686], [0.267, 2.515, 3.404], [2.967, 1.362, 8.899], [3.2, 1.91, 3.627], [8.297, 3.453, 2.369], [1.36, 5.771, 9.095], [7.484, 0.811, 10.326], [0.082, 5.11, 1.082], [7.638, 6.049, 3.07], [1.461, 7.183, 3.586], [8.734, 2.048, 8.217], [9.563, 1.639, 0.998], [10.782, 0.813, 7.743], [6.436, 2.244, 7.231], [5.555, 2.62, 4.301], [3.281, 3.893, 9.748], [6.711, 8.584, 1.883], [10.891, 8.29, 8.878], [4.091, 4.007, 7.098], [5.317, 5.769, 1.926], [5.589, 9.321, 10.044], [10.141, 2.632, 5.756], [7.371, 7.168, 10.098], [3.886, 1.748, 0.766], [4.662, 5.063, 4.243], [9.882, 7.754, 3.693], [4.87, 6.022, 10.086], [5.25, 10.802, 4.14], [9.223, 7.03, 0.924], [0.949, 0.401, 5.413], [5.932, 3.038, 9.99], [9.855, 5.027, 6.227], [0.908, 2.955, 8.436], [7.062, 4.799, 0.405], [8.734, 9.663, 0.373]], "Sc": [[10.357, 10.655, 1.139], [9.214, 8.131, 10.018]], "Zr": [[0.502, 8.84, 4.423], [8.268, 3.307, 6.502], [7.407, 0.514, 8.363], [7.207, 6.711, 1.242], [4.877, 1.289, 2.464], [6.736, 10.184, 0.553], [8.855, 6.171, 4.712], [10.34, 2.062, 9.532], [8.065, 5.122, 9.532], [7.688, 8.74, 6.446], [2.187, 1.323, 10.867], [2.241, 4.41, 7.884], [7.504, 2.52, 0.662]]}}, "run_times": ["melt and quench on the learned potential PET-MAD-S 1.6 (with VASP's single points, to correct its pressure), 6 runs (98 to 101 atoms): 8,132 to 14,380 s each on 4 vCPUs (AMD EPYC).", "r²SCAN+rVV10 relaxation in VASP, 6 runs (98 to 101 atoms): 309 to 1,161 s each on 16 vCPUs (AMD EPYC, Intel Xeon).", "r²SCAN response to a field in VASP, 4 runs (98 to 101 atoms): 1,836 to 2,621 s each on 16 vCPUs (AMD EPYC).", "r²SCAN+rVV10 force constants in VASP, 4 runs (98 to 101 atoms): 528 to 753 s each on 16 vCPUs (AMD EPYC, Intel Xeon).", "r²SCAN+rVV10 elastic constants in VASP, 6 runs (98 to 101 atoms): 804 to 3,508 s each on 16 vCPUs (AMD EPYC, Intel Xeon).", "HSE06 levels in VASP, 4 runs (98 to 101 atoms): 198 to 894 s each on 16 vCPUs (AMD EPYC, Intel Xeon).", "r²SCAN optical spectrum in VASP, 4 runs (98 to 101 atoms): 954 to 1,308 s each on 16 vCPUs (AMD EPYC)."]}